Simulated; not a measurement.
{"material": "amorphous SiO₂/largely crystalline HfO₂ with an oxide layer of 50% Ge and 50% Tl", "family": "dipole layers between amorphous silica and largely crystalline hafnia", "design": {"dopant": "Tl", "codopant": "Ge", "share": 50}, "added_cations_1e14_per_cm2": {"Ge": 3.63, "Tl": 3.63}, "method": "Learned potentials made this structure. NEP89 quenched the two films, and PET-MAD relaxed them, and then, with every mass set to 25 u, melted the middle of the stack at 5000 K, held it at 3200 K for 4.5 ps, cooled it to 1400 K in 9 ps and then to 100 K, and relaxed it. r²SCAN at 500 eV (PAW, Γ point, dipole correction) then relaxed it for up to 12 steps, towards 0.12 eV/Å. Atoms tagged 0 stayed where the potentials put them, and those tagged 2 moved as one body. The undoped stacks' and crystalline oxides' values were calculated beforehand in the DFT code, with the same PAW files. A threshold shift is the vacuum step of a blank, which is the same stack with a layer of HfO₂, less this stack's.", "check_against_measurements": "This method missed its check: for six elements, differences between mean shifts were 0.32 V off, where 0.25 was allowed and predicting no change gives 0.44. That supports a large change's direction, and not its size. The other quantities are unchecked. No measured shift was compared for Ge. No measured shift was compared for Tl.", "limits": "There is no silicon channel, gate metal or fixed charge, and the layer was put at the interface by hand. The potentials have no explicit long-range electrostatics. PET-MAD's energies favour large dipoles more than r²SCAN's do, so it probably exaggerates differences between layers. The slab's free faces can set its gap. The melt's height is fixed by an assumed volume for each oxide, which the added thickness mostly repeats.", "note": "This is one small glass. Its step scatters from glass to glass by 0.6 to 1.2 V, depending on the layer, so only the mean of many is a prediction. A state's shares are as the DFT code divides it among the atoms, and another division would give other shares.", "zero_of_the_shifts": "The blank only adds HfO₂ to HfO₂, which should shift nothing, yet its vacuum step lies 0.26 ± 0.05 V from that of the stack with no layer, for an unknown cause. So the zero of these shifts is unsure by about that much, and those from the blank were mostly more negative than the measured ones.", "threshold_shift_of_all_cells_V": {"mean": -0.809, "standard_error": 0.084, "cells": 128, "mean_from_the_stack_with_no_layer": -0.544}, "r2SCAN": {"vacuum_step_hafnia_less_silica_eV": -0.513, "slab_gap_eV": 3.599, "highest_filled_state_shares": {"O": 0.95, "Si": 0.01, "Hf": 0.02, "Tl": 0.01, "Ge": 0.01}, "lowest_empty_state_shares": {"O": 0.38, "Si": 0.01, "Hf": 0.18, "Tl": 0.42, "Ge": 0.02}, "threshold_shift_V": -1.327, "largest_force_left_eV_per_angstrom": 0.101, "dopants": {"Ge": {"effective_coordination_number": 4.57, "oxygen_bond_angstrom": 1.809, "share_of_its_oxygens_on_Si": 0.24, "share_of_its_oxygens_on_Hf": 0.65}, "Tl": {"effective_coordination_number": 5.28, "oxygen_bond_angstrom": 2.872, "share_of_its_oxygens_on_Si": 0.52, "share_of_its_oxygens_on_Hf": 0.57}}, "Si_O_Si_bridges": 44, "oxygens_on_one_Si": 8, "O_O_bonds": 0}, "structure_from_the_learned_potentials": {"cell_angstrom": [10.5, 10.5, 29.0], "elements": "O Si O Si O O Si Si O Si O Si O O O O Si O O O O Si Si O O O Si O O O O O Si O O O O Si O O O O Si O O Si Si Si O O O Si O O Si O O O O O O Si Si O O O O O Si Si Si Si O Hf O O Hf O O O Hf Hf O O O Hf O Hf O Hf O O Hf O O O O Hf O O O O O Hf Hf O O Hf Hf O O Hf Hf O Hf O O Hf O O O O O O O O Hf O Hf O Hf O O O O O O Hf O O O Hf Hf Hf O Tl Ge O O O Tl Tl Ge O O Ge O O Ge O Tl O", "tags": "001110000111110001010111100110010101011101101011111100110110000000000011112222222112121111212222121111112121222222222121111222211122121211112111111111111111111111", "positions_angstrom": [[10.264, 2.8, 5.282], [2.263, 7.018, 6.826], [2.35, 1.975, 10.168], [1.89, 1.137, 11.512], [4.14, 8.936, 9.72], [3.798, 2.827, 8.071], [10.419, 5.594, 7.322], [8.931, 3.667, 5.79], [3.517, 6.931, 5.823], [6.333, 8.868, 12.085], [4.283, 3.75, 10.344], [3.799, 2.394, 9.616], [7.743, 4.669, 11.671], [4.805, 1.153, 9.938], [2.628, 7.058, 8.407], [5.298, 7.05, 7.647], [6.586, 6.3, 8.239], [3.024, 2.461, 18.751], [7.691, 7.498, 8.304], [8.977, 6.122, 10.164], [1.378, 5.684, 6.643], [1.134, 3.899, 12.45], [8.026, 8.987, 14.566], [8.922, 3.112, 9.839], [0.716, 0.155, 10.915], [4.754, 1.205, 6.13], [3.985, 2.627, 6.467], [6.45, 9.72, 10.672], [0.804, 4.356, 13.943], [5.816, 10.239, 8.1], [1.142, 0.468, 5.912], [7.469, 9.45, 13.085], [9.658, 3.0, 8.352], [1.699, 5.687, 15.922], [2.437, 2.69, 5.918], [2.574, 4.539, 12.104], [10.167, 6.987, 8.098], [6.555, 5.78, 11.334], [1.166, 2.276, 12.458], [3.19, 0.542, 12.223], [7.506, 3.908, 5.004], [1.684, 8.333, 10.394], [5.27, 10.105, 9.633], [3.308, 9.922, 7.222], [4.838, 9.085, 12.61], [5.055, 7.336, 6.06], [0.64, 9.446, 9.837], [9.075, 7.408, 9.178], [6.294, 5.732, 9.725], [9.619, 9.327, 14.538], [9.628, 8.781, 9.836], [3.871, 5.006, 11.291], [1.452, 8.335, 6.318], [1.031, 9.946, 8.318], [3.06, 7.724, 9.806], [10.476, 4.447, 11.474], [5.306, 8.948, 5.836], [3.584, 6.462, 10.661], [6.764, 7.31, 11.792], [5.923, 6.235, 5.194], [10.247, 4.506, 8.504], [1.723, 9.815, 6.897], [6.281, 4.722, 5.766], [6.855, 5.044, 7.255], [4.933, 3.802, 5.838], [8.547, 2.899, 7.173], [9.44, 5.187, 6.1], [0.447, 2.175, 7.767], [0.943, 2.064, 6.197], [4.836, 10.209, 6.794], [0.513, 5.73, 14.82], [9.084, 4.567, 10.695], [7.775, 4.753, 17.148], [7.407, 5.412, 15.396], [0.573, 6.34, 23.932], [0.568, 8.782, 23.994], [9.323, 2.394, 23.571], [2.319, 6.389, 21.974], [4.069, 6.339, 23.931], [2.32, 1.142, 21.99], [2.319, 7.635, 23.563], [6.953, 3.815, 18.65], [6.491, 7.339, 17.963], [9.319, 9.114, 22.181], [7.466, 7.486, 14.915], [5.822, 2.394, 23.571], [9.764, 8.111, 18.398], [5.82, 0.823, 19.31], [0.335, 9.954, 20.394], [2.455, 6.425, 19.864], [5.817, 6.393, 21.973], [4.368, 9.106, 15.146], [0.572, 4.977, 22.456], [2.32, 3.86, 22.174], [7.571, 8.782, 23.996], [0.57, 3.539, 23.99], [5.334, 9.851, 17.951], [9.32, 7.638, 23.564], [2.672, 5.093, 18.35], [4.006, 5.021, 20.406], [7.848, 7.913, 20.399], [4.24, 7.656, 19.952], [1.745, 8.078, 19.03], [9.79, 7.799, 20.298], [4.07, 10.228, 22.472], [2.068, 10.378, 18.234], [9.323, 6.39, 21.977], [2.106, 1.126, 19.832], [7.571, 10.23, 22.474], [5.822, 3.864, 22.176], [7.572, 1.097, 23.949], [2.321, 2.392, 23.572], [0.57, 10.229, 22.472], [9.324, 3.86, 22.172], [7.574, 4.976, 22.453], [0.574, 1.095, 23.948], [4.068, 8.78, 23.992], [9.38, 1.024, 19.763], [4.072, 1.094, 23.947], [4.032, 0.053, 20.174], [5.412, 2.794, 19.733], [3.866, 7.542, 17.208], [5.094, 4.596, 17.881], [5.821, 9.118, 22.184], [7.574, 3.539, 23.986], [5.821, 1.146, 21.99], [5.82, 7.636, 23.563], [1.111, 8.723, 16.391], [5.764, 8.231, 16.274], [5.434, 6.175, 15.628], [4.07, 4.976, 22.455], [2.319, 9.115, 22.181], [6.13, 1.943, 17.44], [9.321, 1.141, 21.991], [7.498, 0.171, 20.206], [7.568, 6.342, 23.927], [0.752, 7.127, 13.978], [3.632, 8.99, 18.557], [6.635, 3.62, 14.766], [1.951, 9.804, 13.961], [4.07, 3.537, 23.988], [5.3, 2.481, 15.675], [3.652, 5.593, 16.526], [6.274, 6.948, 19.835], [8.364, 2.497, 18.958], [6.318, 2.108, 12.301], [0.788, 8.734, 14.691], [9.952, 0.227, 17.979], [7.234, 9.775, 15.74], [0.498, 5.99, 20.256], [0.034, 4.38, 18.078], [1.73, 2.125, 15.459], [4.016, 3.846, 19.08], [3.739, 3.638, 15.786], [0.492, 2.203, 19.974], [0.543, 9.272, 17.951], [7.236, 5.148, 20.135], [9.455, 5.551, 15.199], [3.802, 10.068, 13.76], [4.553, 1.144, 14.412], [8.64, 1.328, 16.156], [5.255, 5.194, 12.133]]}, "structure_after_r2SCAN": {"cell_angstrom": [10.5, 10.5, 29.0], "elements": "O Si O Si O O Si Si O Si O Si O O O O Si O O O O Si Si O O O Si O O O O O Si O O O O Si O O O O Si O O Si Si Si O O O Si O O Si O O O O O O Si Si O O O O O Si Si Si Si O Hf O O Hf O O O Hf Hf O O O Hf O Hf O Hf O O Hf O O O O Hf O O O O O Hf Hf O O Hf Hf O O Hf Hf O Hf O O Hf O O O O O O O O Hf O Hf O Hf O O O O O O Hf O O O Hf Hf Hf O Tl Ge O O O Tl Tl Ge O O Ge O O Ge O Tl O", "tags": "001110000111110001010111100110010101011101101011111100110110000000000011112222222112121111212222121111112121222222222121111222211122121211112111111111111111111111", "positions_angstrom": [[10.264, 2.8, 5.282], [2.263, 7.018, 6.826], [2.322, 1.914, 10.145], [1.798, 1.106, 11.482], [4.118, 8.924, 9.688], [3.798, 2.827, 8.071], [10.419, 5.594, 7.322], [8.931, 3.667, 5.79], [3.517, 6.931, 5.823], [6.173, 8.8, 12.111], [4.168, 3.753, 10.368], [3.765, 2.385, 9.62], [7.727, 4.66, 11.657], [4.777, 1.147, 9.948], [2.628, 7.058, 8.407], [5.298, 7.05, 7.647], [6.586, 6.3, 8.239], [2.566, 2.277, 18.829], [7.691, 7.498, 8.304], [8.96, 6.115, 10.152], [1.378, 5.684, 6.643], [1.079, 3.894, 12.462], [7.773, 8.843, 14.67], [8.912, 3.108, 9.827], [0.589, 0.187, 10.868], [4.754, 1.205, 6.13], [3.985, 2.627, 6.467], [6.371, 9.702, 10.73], [0.576, 4.283, 13.918], [5.816, 10.239, 8.1], [1.142, 0.468, 5.912], [7.205, 9.381, 13.214], [9.658, 3.0, 8.352], [1.475, 5.532, 15.932], [2.437, 2.69, 5.918], [2.541, 4.554, 12.223], [10.167, 6.987, 8.098], [6.522, 5.754, 11.326], [1.139, 2.272, 12.433], [2.983, 0.353, 12.217], [7.506, 3.908, 5.004], [1.654, 8.358, 10.389], [5.243, 10.103, 9.639], [3.308, 9.922, 7.222], [4.641, 8.929, 12.546], [5.055, 7.336, 6.06], [0.598, 9.454, 9.824], [9.07, 7.401, 9.175], [6.277, 5.709, 9.712], [9.362, 9.216, 14.605], [9.598, 8.782, 9.816], [3.803, 5.003, 11.334], [1.452, 8.335, 6.318], [1.031, 9.946, 8.318], [3.029, 7.727, 9.818], [10.498, 4.452, 11.406], [5.306, 8.948, 5.836], [3.511, 6.456, 10.69], [6.715, 7.286, 11.771], [5.923, 6.235, 5.194], [10.247, 4.506, 8.504], [1.723, 9.815, 6.897], [6.281, 4.722, 5.766], [6.855, 5.044, 7.255], [4.933, 3.802, 5.838], [8.547, 2.899, 7.173], [9.44, 5.187, 6.1], [0.447, 2.175, 7.767], [0.943, 2.064, 6.197], [4.836, 10.209, 6.794], [0.263, 5.6, 14.867], [9.073, 4.564, 10.688], [7.438, 4.546, 17.245], [7.159, 5.25, 15.484], [0.089, 6.005, 24.023], [0.084, 8.446, 24.085], [8.838, 2.059, 23.662], [1.834, 6.054, 22.064], [3.584, 6.004, 24.021], [1.835, 0.806, 22.08], [1.834, 7.3, 23.653], [6.579, 3.534, 18.691], [6.093, 7.156, 18.076], [8.835, 8.779, 22.271], [7.235, 7.328, 14.972], [5.337, 2.058, 23.662], [9.354, 7.771, 18.471], [5.411, 0.571, 19.388], [-0.204, 9.533, 20.478], [1.988, 6.148, 19.945], [5.332, 6.058, 22.064], [4.202, 8.912, 15.08], [0.088, 4.641, 22.546], [1.835, 3.524, 22.265], [7.086, 8.447, 24.086], [0.086, 3.203, 24.081], [4.921, 9.673, 17.989], [8.835, 7.302, 23.655], [2.312, 4.901, 18.375], [3.493, 4.71, 20.513], [7.327, 7.586, 20.509], [3.791, 7.353, 19.984], [1.376, 7.787, 19.017], [9.258, 7.493, 20.378], [3.586, 9.893, 22.562], [1.634, 10.126, 18.373], [8.838, 6.054, 22.068], [1.724, 0.91, 19.91], [7.087, 9.894, 22.565], [5.337, 3.529, 22.267], [7.087, 0.761, 24.039], [1.836, 2.056, 23.663], [0.086, 9.893, 22.563], [8.839, 3.524, 22.263], [7.089, 4.641, 22.544], [0.089, 0.759, 24.039], [3.584, 8.445, 24.083], [8.931, 0.678, 19.86], [3.587, 0.759, 24.038], [3.621, -0.214, 20.24], [4.983, 2.538, 19.754], [3.544, 7.408, 17.176], [4.758, 4.528, 18.078], [5.337, 8.783, 22.275], [7.089, 3.204, 24.077], [5.336, 0.81, 22.08], [5.335, 7.301, 23.653], [0.752, 8.511, 16.481], [5.478, 8.084, 16.36], [5.201, 5.991, 15.723], [3.585, 4.64, 22.546], [1.835, 8.779, 22.272], [5.737, 1.793, 17.443], [8.836, 0.805, 22.082], [7.036, -0.15, 20.303], [7.084, 6.006, 24.017], [0.451, 7.007, 14.036], [3.234, 8.743, 18.624], [6.421, 3.476, 14.762], [1.74, 9.655, 14.072], [3.585, 3.202, 24.079], [5.065, 2.302, 15.643], [3.391, 5.44, 16.602], [5.794, 6.588, 19.892], [7.892, 2.128, 19.03], [6.401, 2.041, 12.424], [0.53, 8.606, 14.772], [9.511, -0.109, 18.076], [6.989, 9.602, 15.871], [0.032, 5.728, 20.295], [-0.355, 4.187, 18.075], [1.511, 1.972, 15.452], [3.618, 3.633, 19.126], [3.538, 3.472, 15.867], [0.036, 1.844, 20.084], [0.135, 8.957, 18.068], [6.814, 4.815, 20.226], [9.226, 5.36, 15.304], [3.6, 9.894, 13.734], [4.348, 0.972, 14.374], [8.404, 1.116, 16.277], [5.219, 5.179, 12.125]]}, "run_times": ["melt and quench of 2 cells with the learned potential PET-MAD, 64 runs (162 atoms): 2,270 to 5,699 s each on 4 vCPUs (AMD EPYC, Intel Xeon).", "r²SCAN relaxation, 128 runs (162 atoms): 89 to 699 s each on 16 vCPUs (AMD EPYC, Intel Xeon).", "HSE06 single point, 4 runs (162 atoms): 408 to 1,136 s each on 16 vCPUs (AMD EPYC, Intel Xeon)."]}